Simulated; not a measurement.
{"formula": "SrCaLaBiO6", "space_group": "Pc", "property": "piezoelectric response", "method": {"name": "r²SCAN, from the Berry phases and stresses of strained cells, the Born charges and the vibrations at Γ, at 0 K", "program": "dft", "known_error": "In our tests of r²SCAN on three crystals like wurtzite, d₃₃ was 2 to 20% from the measured one, and a soft crystal's coefficients, or those whose electrons' and atoms' parts largely cancel, can be much further off."}, "notes": ["The coefficients are the independent ones of one domain, in Voigt's notation, with x along a and y in the plane of a and b. e is for a held strain, and d for a free crystal. Both change sign in the inverted crystal.", "The values leave out spin–orbit coupling.", "The remaining notes are on the crystal's structure and ground state.", "The gap in r²SCAN is typically 20 to 30% too narrow, by our tests."], "structure": {"cell": {"a": 5.848, "b": 6.068, "c": 10.244, "beta": 124.91}, "sites": [["Sr", "2a", 0, 0.2026, 0], ["Ca", "2a", 0.2636, 0.2455, 0.7499], ["La", "2a", 0.5267, 0.3075, 0.497], ["Bi", "2a", 0.7635, 0.2472, 0.2504], ["O", "2a", 0.1213, 0.2057, 0.4868], ["O", "2a", 0.4259, 0.301, 0.013], ["O", "2a", 0.5271, 0.0657, 0.3085], ["O", "2a", 0.632, 0.474, 0.8147], ["O", "2a", 0.8737, 0.0463, 0.6877], ["O", "2a", 0.9993, 0.4439, 0.201]], "relaxed_in": "r²SCAN", "starting_structure": "a calculated one from the Materials Project"}, "values": {"largest_longitudinal_e_C_per_m2": 0.29, "largest_longitudinal_d_pC_per_N": 2.4, "largest_shear_d_pC_per_N": 3.9, "size_of_hydrostatic_d_pC_per_N": 1.4, "largest_longitudinal_g_mV_m_per_N": 13.5, "largest_thickness_coupling_k2_percent": 0.3, "largest_shear_thickness_coupling_k2_percent": 0.4, "largest_clamped_film_e31f_C_per_m2": 0.3, "largest_harvesting_figure_GPa": 0.48, "e_C_per_m2": {"e11": 0.26, "e12": 0.11, "e13": -0.05, "e15": 0.11, "e24": -0.17, "e26": -0.01, "e31": -0.05, "e32": -0.21, "e33": -0.14, "e35": 0.17}, "d_pC_per_N": {"d11": 1.7, "d12": 0.0, "d13": -0.9, "d15": 1.8, "d24": -2.6, "d26": 0.0, "d31": 0.4, "d32": -1.3, "d33": -0.2, "d35": 3.3}, "elastic_constants_GPa": {"C11": 194, "C12": 93.5, "C13": 78.2, "C22": 201, "C23": 75.8, "C33": 186, "C44": 65.1, "C55": 53.6, "C66": 58.1, "C15": 0.3, "C25": 8.0, "C35": -10.7, "C46": 3.5}}, "ground_state": {"method": "r²SCAN", "program": "dft", "energy_above_hull_meV_per_atom": 0, "magnetic_order": "none"}, "notes_on_the_results": {"notes": ["The longitudinal e is largest in size along (x, y, z) = (0.95, 0.00, 0.31), at +0.29 C/m². Of that, +0.15 comes from the electrons with the atoms held, and +0.14 from the atoms' shifts, to which the vibration at 115 cm⁻¹ (71% Sr and 18% O, by kinetic energy) gives +0.18.", "A plate's most nearly longitudinal thickness vibration has a coupling k² of up to 0.3%, with the plate's normal along (x, y, z) = (0.96, 0.00, 0.28). Along it, the static permittivity with the cell held is 19.4, and the stiffness against stretching is 192 GPa. A shear thickness vibration's k² is up to 0.4%, with the normal along (x, y, z) = (0.48, 0.25, 0.84). Its motion is along (x, y, z) = (0.81, −0.54, −0.25), with an e of 0.21 C/m² in size and a stiffness at zero field of 58.3 GPa. The static permittivity along that normal is 22.5.", "In a film that its substrate holds in the plane, the transverse coefficient e₃₁,f, which is the charge on its faces for a stretch in the plane, is up to 0.30 C/m² in size, with the film's normal along (x, y, z) = (0.85, 0.00, 0.52). With that normal, e₃₁,f is −0.30 C/m² for a stretch along (x, y, z) = (−0.52, 0.00, 0.85), against −0.16 for one across that. Of the −0.30, −0.03 comes from the electrons with the atoms held, and −0.27 from the atoms' shifts, which follow the vibration at 95 cm⁻¹ (69% La, 16% O and 12% Sr, by kinetic energy). The harvesting figure e₃₁,f²/ε is up to 0.48 GPa, with the normal along (x, y, z) = (0.87, 0.00, 0.50), where e₃₁,f is 0.29 C/m² in size and the film's relative permittivity is 20.7.", "In size, the largest longitudinal d is 2.4 pC/N, along (x, y, z) = (0.87, 0.00, 0.49). The largest voltage coefficient g of a plate with electrodes on its faces, which is d over the free crystal's permittivity, both along its normal, is 13.5 mV m/N, along (x, y, z) = (0.91, 0.00, 0.41). The largest shear coefficient of any cut is 3.9 pC/N in size, with the field along (x, y, z) = (0.37, 0.37, 0.85), and the shear in a plane that contains the field. The hydrostatic coefficient, which is the polarisation that an equal pressure on all sides gives, is 1.4 pC/N in size."]}, "run_times": {"this_property": ["r²SCAN DFPT Γ-point phonons, permittivity and Born charges with their ground state (20 atoms, 36 k-points, further k-points of its own for the field's response): 57 s on 16 vCPUs (AMD EPYC).", "r²SCAN single point with Berry-phase polarisation, 5 runs (20 atoms, 60 k-points): 50 to 63 s each on 4 vCPUs (Intel Xeon), summing to 4.8 min.", "r²SCAN single point with Berry-phase polarisation, 4 runs (20 atoms, 60 k-points): 8 to 23 s each on 16 vCPUs, summing to 56 s.", "Together these used 49 vCPU-minutes."]}}